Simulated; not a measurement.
{"formula": "Sr2DyMoO6", "space_group": "P2_1/c", "property": "magnetic ordering temperature, exchange couplings and magnons", "method": {"name": "r²SCAN+U (U = 2.7 eV on Mo) fit to collinear orders' energies, with a classical Monte Carlo", "program": "Our DFT code and UppASD 6.0.2", "known_error": "On oxides and fluorides with a U it was mostly too low, and came within a quarter of the measured ordering temperature for 7 of 9 in our first test but only 1 of 11 in a second, where it gave 0.1 to 2 times the measured one, and it was far too high for a ferromagnetic iodide."}, "notes": ["The couplings are from the energies of collinear orders, with the relaxed crystal held. 17 runs were made, in cells of up to 40 atoms. The k-meshes have 32 to 72 points.", "The Curie–Weiss temperature is much rougher than an ordering temperature, and can have the wrong sign where couplings compete.", "A coupling's neighbours are the number of such pairs that an atom of its first site has, on average.", "With the same couplings, quantum spins S would have mean-field and Curie–Weiss temperatures (S + 1)/S times as large as these classical ones.", "With a U the couplings and magnons may still be too strong. Classical spins order too low, which can hide that in the temperature.", "The remaining notes are on the crystal's structure and ground state.", "Dy is calculated as trivalent, with its 4f electrons held in the core, so their moment and levels are left out. Its PAW file is pslibrary's, regenerated with an added f projector that was set by agreement with VASP.", "The gap in r²SCAN+U may be too narrow, but a U on Mo or W can also open a gap in a crystal that is really a metal.", "r²SCAN+U can choose the wrong magnetic order, or give one to a crystal that really has none.", "A U can give moments to a compound with one d electron that really has none, as it does the metal SrVO₃, and VO₂, whose ions really pair."], "structure": {"cell": {"a": 5.77, "b": 5.832, "c": 10.037, "beta": 124.49}, "sites": [["Sr", "4e", 0.2569, 0.0379, 0.7521], ["Dy", "2a", 0, 0, 0], ["Mo", "2d", 0.5, 0, 0.5], ["O", "4e", 0.189, 0.0207, 0.2638], ["O", "4e", 0.2641, 0.6876, 0.0349], ["O", "4e", 0.3485, 0.2192, 0.0415]], "relaxed_in": "r²SCAN+U (U = 2.7 eV on Mo)", "starting_structure": "a calculated one from the Materials Project"}, "values": {"curie_temperature_without_4f_moments_K": 13, "mean_field_temperature_without_4f_moments_K": 21, "curie_weiss_temperature_without_4f_moments_K": 21, "model_keeps_the_order": true, "magnon_bandwidth_meV": 30, "spin_wave_stiffness_meV_Å2": 33, "exchange_stiffness_pJ_per_m": 0.1, "mean_spins_with_what_they_induce_μB": {"Mo": 1.0}, "chief_couplings": [{"pair": "Mo–Mo", "distance_Å": 5.8, "neighbours": 4, "J_meV": 1.06}, {"pair": "Mo–Mo", "distance_Å": 5.84, "neighbours": 4, "J_meV": 0.8}, {"pair": "Mo–Mo", "distance_Å": 5.84, "neighbours": 2, "J_meV": 0.12}, {"pair": "Mo–Mo", "distance_Å": 8.2, "neighbours": 2, "J_meV": -0.56}, {"pair": "Mo–Mo", "distance_Å": 8.27, "neighbours": 2, "J_meV": -0.55}]}, "ground_state": {"method": "r²SCAN+U", "program": "our DFT code", "energy_above_hull_meV_per_atom": 0, "magnetic_order_without_4f_moments": "ferromagnetic"}, "notes_on_the_results": {"notes": ["They are fitted to E = −Σ J e·e over pairs of unit vectors, so a positive J favours parallel spins. There are 6 couplings, out to 8.3 Å, which take in those of longer bonds. Of the couplings, 1 is too small to tell from none, and taken as none. The fit has no separate term for one bond within that reach. The fit misses the energies by 0.07 meV per spin, where those energies span 7.5 meV per spin. The 4f spins of Dy are left out, since those electrons are held in the core. So these results are for the other spins alone. In the real crystal the 4f spins couple to those, which can change the order, its temperature and its magnons, most where the other spins' own couplings are weak.", "All of one atom's couplings add up to: Mo +5.45 meV.", "In the model this order is stable against every small turn, so no spiral, canting or other order lies lower.", "The magnons are from linear spin-wave theory without anisotropy. Their stiffness is the geometric mean of three principal values that run from 20 to 56 meV Å²."]}, "run_times": {"this_property": ["Our DFT code, r²SCAN+U single point, 17 runs (spin-polarised): from 12 s (20 atoms, 72 k-points) to 56 s (40 atoms, 36 k-points) on 16 vCPUs, summing to 9.2 min.", "UppASD, classical Heisenberg Monte Carlo temperature scan with the model's ground state and spin waves (2 spins and 14 couplings per cell, supercells of some thousands of spins): 19 s on 16 vCPUs (AMD EPYC).", "Together these used 2.5 vCPU-hours."]}}